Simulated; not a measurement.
{"formula": "Mg3Zr4", "space_group": "P6_3/m", "property": "optical response and colour of a metal", "method": {"name": "r²SCAN", "program": "dft", "known_error": "In our tests on 21 metals, its reflectance near 633 nm missed the measured one by 4 percentage points in the median, but by 19 to 28 in copper, TiN and AuAl₂, and in an earlier test by 38 in VN."}, "notes": ["The spectrum is that of independent particles, without local fields or spin–orbit coupling. The free electrons' damping isn't calculated, but taken as 0.1 eV. The transitions between bands are smeared by 0.1 eV, and their lifetimes, which would smooth peaks and dips, are left out.", "A reflectance is a flat surface's at normal incidence, and the colour is that of its mirror reflection in daylight. They and ε are means over polarisations. The film is free-standing and has that mean ε, and the sunlight is AM1.5G. The sphere is far smaller than the wavelength, and a value for a range is a mean over photon energy. The dip is the lowest clear local minimum from 390 to 750 nm, and its place is only rough.", "The lowest plasmon is taken as the first energy at which ε₁ rises through zero with an ε₂ under 2, or under 5 if that zero is sharp. The strongest peak of energy loss can lie far higher. Over 8 eV ε₁ often grazes zero, so the plasmon can be many eV wide, and another zero could have counted. Its energy hasn't been tested against measurement."], "caution": "The crystal's structure or ground state is in some doubt; see the notes after the results.", "values": {"unscreened_plasma_energy_of_free_electrons_eV": 2.11, "least_unscreened_plasma_energy_over_polarisations_eV": 1.79, "polarisation_of_plasmon_and_onset": "along c", "lowest_plasmon_eV": 13.81, "interband_onset_eV": null, "reflectance_percent": {"450 nm": 61, "550 nm": 57, "633 nm": 55, "650 nm": 56}, "permittivity_at_633_nm": {"ε1": -0.32, "ε2": 22}, "dip_in_reflectance": {"wavelength_nm": 620, "reflectance_percent": 55}, "interband_ε2": {"0.5 eV": 67, "0.75 eV": 63, "1 eV": 49, "1.25 eV": 39, "1.5 eV": 28, "2 eV": 23, "3 eV": 15, "5 eV": 5.1}, "plasmonic_quality_−ε1/ε2_at_633_nm": 0.01, "colour_CIELAB": {"L*": 80, "a*": 0, "b*": -3, "C*": 3}, "sunlight_absorbed_by_an_opaque_piece_percent": 39, "daylight_through_a_10_nm_film_percent": 19, "width_of_hyperbolic_range_eV": 0.0, "absorption_of_a_small_sphere_in_water_um2_per_um3": {"400 to 700 nm": 13, "700 to 1350 nm": 4.6}, "mean_interband_ε2_from_800_to_2500_nm": 48}, "structure": {"cell": {"a": 8.562, "c": 5.006}, "sites": [["Mg", "6h", 0.0476, 0.2369, 0.25], ["Zr", "2c", "1/3", "2/3", 0.25], ["Zr", "6h", 0.4743, 0.3748, 0.25]], "relaxed_in": "r²SCAN", "starting_structure": "a calculated one from the Open Quantum Materials Database"}, "ground_state": {"method": "r²SCAN", "program": "dft", "energy_above_hull_meV_per_atom": 54, "magnetic_order": "none"}, "notes_on_the_results": {"notes": ["The free electrons' plasma energy is 2.11 eV (1.8 across c and 2.6 along c). The plasmon is given for light polarised along c, where the crystal conducts best. That polarisation's ε₁ first rises through zero at 0.53 eV, but with an ε₂ of 71 that is too damped to count as a plasmon. The lowest zero that is sharp, or has little loss, is the plasmon at 13.81 eV.", "For light polarised along c, the ε₂ of the transitions between bands is already over 1 at 0.3 eV, the lowest energy that is looked at, so no onset is given. A clear window, in which it stays under 1 just above the plasmon, is looked for only where the plasmon lies under 5 eV.", "At 633 nm, by axis, ε is 2.1 + 20i across c and −5.1 + 27i along c. Depending on the polarisation, it reflects 52% across c and 62% along c, a contrast of 10 points.", "The absorption of a small sphere of it in water has no strong, clear peak between 0.5 and 5 eV, but rises to 103 μm² per μm³ by 5 eV. The sphere's plasmon needs ε₁ near −3.5 and a small ε₂.", "From 1.70 eV to 2.34 eV, ε₁ is negative for one polarisation and positive for another, and that is the widest of several such stretches. But to count as hyperbolic it has to be larger in size than ε₂ in both, and no such range is 0.05 eV wide. Within that stretch it comes nearest at 2.04 eV, where ε is 2.7 + 21i across c and −4.9 + 27i along c.", "The remaining notes are on the crystal's structure and ground state.", "Another structure of this formula, one from Alexandria in space group I4/mmm, lies 49 meV per atom below the crystal."]}, "run_times": {"this_property": ["r²SCAN single point with independent-particle optics (14 atoms, 225 k-points, 209 bands, k·p interpolation between the k-points): 2.7 min on 4 vCPUs (Intel Xeon)."]}}